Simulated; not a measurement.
{"property": "how strain changes a hop's barrier", "host": "SiGe ordered as zinc blende", "formula": "SiGe", "defect": "an interstitial Li", "symbol": "Li_i", "method": "Plane-wave PAW DFT, in a supercell of 256 sites with one k-point away from Γ, Gaussian smearing of 0.01 eV and no symmetry, at 0 K and without vibrations, dispersion or spin–orbit coupling. The starts are the lowest form and the highest saddle of the lowest path for long-range travel that a search with elastic bands had found in r²SCAN, without strain and with an older build. r²SCAN relaxed the atoms to 0.005 eV/Å without strain, and to 0.01 at each strain of the series. The saddle, to twice those forces, came from a minimum-mode search that tested its curvature and order once but not its ends, and was mostly followed by relaxations across that mode and our own Newton steps along it. HSE06 and PBEsol each moved the atoms again, without strain. Each method has its own lattice and elastic constants, and its cutoff's middle is 450 eV in r²SCAN, 390 eV in HSE06 and 390 eV in PBEsol. Each relaxed cell was searched for lower electronic states. A strained one starts from the unstrained structure and magnetic order, so another form may come lower under strain. Dipoles come from the stress less the perfect supercell's, averaged over the defect's own symmetry. Charged formation energies have Kumagai and Oba's correction, with r²SCAN's static permittivity and its slope in the strain. Their dipoles take the band edge's own slope, in place of the program's estimated offset. A barrier is a plain difference of energies.", "known_error": "This kind missed its check against measurements. The main methods missed five measured migration volumes, all small, by 93% of their mean size on average. Only one was in a host with a gap, germanium, where r²SCAN has the right sign but over twice the size. No saddle's anisotropy was checked. A migration volume can depend on the supercell's size, mostly in oxides and Ge. In r²SCAN a larger supercell changed 13 of 77 migration volumes by over 10% and 0.5 Å³, with a median of 19% among those. Ten of them were among the 32 in oxides, and two among the five in Ge.", "definitions": "Strain and stress are positive in tension. The conventional cell's a lies along x and its b in the plane of x and y, and tensors are listed as xx, yy, zz, yz, xz and xy. The elastic dipole is minus the formation energy's slope in the strain, with the atoms' chemical potentials fixed. The relaxation volume is that energy's slope in the pressure, where 1 Å³ is 6.24 meV/GPa. It's the crystal's change of volume at a fixed number of sites. An atom's listed neighbours are only its nearest, and may leave out bonds that are over about a tenth longer. A charged defect's values depend on where its electrons go, and have the Fermi level tied to the valence band's top unless they name the conduction band. Where a strain splits either edge, dipoles and slopes take its mean. The barrier is the saddle's energy over the lowest form's, which needn't lie beside it, and leaves out the defect's formation. The migration dipole is the saddle's less the mean over the lowest form's orientations, and a positive migration volume means that pressure raises the barrier. Under biaxial strain the crystal is a film on the named plane with a free face, and under uniaxial stress a bar along the named direction with free sides, both by linear elasticity. Slopes are for the printed orientation under each equivalent plane or direction. The series takes at each sign the one that lowers the energy most, as if the defect could turn, and does so for the form and the saddle separately, so it gives the easiest copy of this hop, which needn't be enough for long-range travel. The barrier's slopes hold only while a strain splits the lowest form's orientations by less than kT.", "notes": ["Another form lay within 0.15 eV of the lowest, and could fall below it under strain.", "This charge needn't be the stable one at a given Fermi level."], "host_crystal": {"space_group": "F-43m", "a_b_c_Å": {"r²SCAN": [5.547, 5.547, 5.547], "HSE06": [5.551, 5.551, 5.551], "PBEsol": [5.54, 5.54, 5.54]}, "volume_per_atom_Å3": {"r²SCAN": 21.33, "HSE06": 21.38, "PBEsol": 21.25}, "bulk_modulus_GPa": {"r²SCAN": 84, "HSE06": 85, "PBEsol": 81}, "elastic_constants_in_r²SCAN_GPa": {"C11": 149, "C12": 52, "C44": 77}, "band_gap_eV": {"r²SCAN": 0.77, "HSE06": 1.1, "PBEsol": 0.46}, "gap_under_pressure_meV_per_GPa": {"r²SCAN": -17.5, "HSE06": -17.6, "PBEsol": -19.4}}, "lowest_form": {"charge": 1, "net_spin_μB": 0, "structure_in_r²SCAN": {"point_group_within_0.04_Å": "-43m", "in_words": "One Li lies between the sites, with 4 Ge at 2.48 Å and 6 Si at 2.80 Å.", "nearest_atoms_Å": ["Li 0.00 0.00 0.00", "Ge -1.43 -1.43 -1.44", "Ge 1.43 1.43 -1.43", "Ge 1.43 -1.43 1.43", "Ge -1.43 1.43 1.43", "Si 0.00 0.00 2.80", "Si 0.00 0.00 -2.80", "Si 0.00 -2.80 0.00", "Si 2.80 0.00 0.00", "Si -2.80 0.00 0.00", "Si 0.00 2.80 0.00"]}, "Bader_charges_and_volumes_in_r²SCAN": "Li +0.86 e and 3.2 Å³; the perfect host's Ge -0.35 e and 23.4 Å³; the perfect host's Si +0.35 e and 19.2 Å³", "elastic_dipole_eV": {"r²SCAN": [4.0, 4.0, 4.0, 0.0, 0.0, 0.0], "HSE06": [3.8, 3.8, 3.8, 0.0, 0.0, 0.0], "PBEsol": [3.8, 3.8, 3.8, 0.0, 0.0, 0.0]}, "relaxation_volume_Å3": {"r²SCAN": 7.6, "HSE06": 7.2, "PBEsol": 7.5}, "relaxation_volume_with_the_Fermi_level_at_the_conduction_band_Å3": {"r²SCAN": 4.8, "HSE06": 4.3, "PBEsol": 4.4}}, "saddle": {"charge": 1, "net_spin_μB": 0, "structure_in_r²SCAN": {"point_group_within_0.04_Å": "3m", "in_words": "One Li lies between the sites, with 3 Ge at 2.40 Å and 3 Si at 2.41 Å.", "nearest_atoms_Å": ["Li 0.00 0.00 0.00", "Si 0.74 -2.17 -0.74", "Ge -0.73 2.17 0.73", "Si -2.17 0.74 -0.74", "Ge -0.73 -0.73 -2.17", "Si 0.74 0.74 2.17", "Ge 2.17 -0.73 0.73"]}, "Bader_charges_and_volumes_in_r²SCAN": "Li +0.85 e and 3.1 Å³", "elastic_dipole_eV": {"r²SCAN": [5.5, 5.5, 5.5, 1.0, 1.0, -1.0], "HSE06": [5.3, 5.3, 5.3, 1.0, 1.0, -1.0], "PBEsol": [5.2, 5.2, 5.2, 1.0, 1.0, -1.0]}, "relaxation_volume_Å3": {"r²SCAN": 10.5, "HSE06": 10.0, "PBEsol": 10.4}, "relaxation_volume_with_the_Fermi_level_at_the_conduction_band_Å3": {"r²SCAN": 7.7, "HSE06": 7.2, "PBEsol": 7.3}}, "hop": {"largest_moves_between_its_ends": "Li by (1.4, 1.4, -1.4) Å", "barrier_eV": {"r²SCAN": 0.57, "HSE06": 0.56, "PBEsol": 0.55}, "migration_dipole_eV": {"r²SCAN": [1.6, 1.6, 1.6, 1.0, 1.0, -1.0], "HSE06": [1.5, 1.5, 1.5, 1.0, 1.0, -1.0], "PBEsol": [1.5, 1.5, 1.5, 1.0, 1.0, -1.0]}, "migration_volume_Å3": {"r²SCAN": 3.0, "HSE06": 2.9, "PBEsol": 2.9}, "slopes_of_the_barrier": {"meV_per_%_of_biaxial_strain": {"(0 0 1), (0 1 0), (1 0 0)": {"r²SCAN": -20, "HSE06": -20, "PBEsol": -18}}, "meV_per_%_of_strain_under_uniaxial_stress": {"[1 1 0], [1 0 -1], [0 1 -1]": {"r²SCAN": 1, "HSE06": 1, "PBEsol": 2}, "[1 -1 0], [0 1 1], [1 0 1]": {"r²SCAN": -21, "HSE06": -20, "PBEsol": -19}}}, "classical_rates_with_an_assumed_prefactor_of_1e13_per_s": {"at_400_°C": {"log10_of_hops_per_s": {"r²SCAN": 8.7, "HSE06": 8.8, "PBEsol": 8.9}, "factor_at_1_GPa_of_pressure": {"r²SCAN": 0.73, "HSE06": 0.73, "PBEsol": 0.73}, "range_of_the_methods_in_decades": 0.2}, "at_1000_°C": {"log10_of_hops_per_s": {"r²SCAN": 10.7, "HSE06": 10.8, "PBEsol": 10.8}, "factor_at_1_GPa_of_pressure": {"r²SCAN": 0.85, "HSE06": 0.85, "PBEsol": 0.85}, "range_of_the_methods_in_decades": 0.1}}}, "agreement_of_the_methods": "Each of the defect's volumes and slopes has 3 methods. Of the 7 that aren't close to zero, they agree on every sign, and their range is a median 6% of the largest size.", "series_in_r²SCAN": {"hydrostatic_pressure": {"volume_change_%": [-1.5, 0.0, 1.5], "pressure_GPa": [1.31, 0.0, -1.22], "lowest_form": {"mean_distance_from_Li_to_its_4_nearest_Ge_Å": [2.47, 2.483, 2.495]}, "saddle": {"mean_distance_from_Li_to_its_3_nearest_Ge_Å": [2.392, 2.404, 2.416]}, "barrier_eV": [0.598, 0.575, 0.552]}, "biaxial_strain_on_(0 0 1)_unless_another_is_named": {"strain_%": [-2.0, -1.0, 0.0, 1.0, 2.0], "stress_GPa": [-3.53, -1.7, 0.0, 1.59, 3.07], "volume_change_per_unit_strain": 1.3, "lowest_form": {"mean_distance_from_Li_to_its_4_nearest_Ge_Å": [2.463, 2.473, 2.483, 2.493, 2.503]}, "saddle": {"mean_distance_from_Li_to_its_3_nearest_Ge_Å": [2.383, 2.393, 2.404, 2.414, 2.425]}, "barrier_eV": [0.614, 0.595, 0.575, 0.554, 0.533]}, "uniaxial_stress_along_[1 1 0]_unless_another_is_named": {"strain_%": [-1.0, 0.0, 1.0], "stress_GPa": [-1.63, 0.0, 1.55], "volume_change_per_unit_strain": 0.63, "lowest_form": {"mean_distance_from_Li_to_its_4_nearest_Ge_Å": [2.478, 2.483, 2.488]}, "saddle": {"direction": ["[1 1 0]", null, "[1 -1 0]"], "mean_distance_from_Li_to_its_3_nearest_Ge_Å": [2.401, 2.404, 2.411]}, "barrier_eV": [0.573, 0.575, 0.555]}}, "run_times": ["r²SCAN relaxation and search for lower states of the perfect supercell, in the DFT code (256 atoms): 131 s on 32 vCPUs (AMD EPYC).", "r²SCAN relaxation and search for lower states, in the DFT code (257 atoms): 145 s on 32 vCPUs (AMD EPYC).", "r²SCAN relaxations and searches for lower states under strain of the perfect supercell, in the DFT code, 4 runs (256 atoms): 213 to 426 s each on 32 vCPUs (AMD EPYC).", "r²SCAN relaxations and searches for lower states under strain, in the DFT code (257 atoms): 1,186 s on 32 vCPUs (AMD EPYC).", "r²SCAN saddle search and search for lower states, in the DFT code (257 atoms): 520 s on 32 vCPUs (AMD EPYC).", "r²SCAN saddle searches and searches for lower states under strain, in the DFT code (257 atoms): 1,246 s on 32 vCPUs (AMD EPYC).", "HSE06 relaxation and search for lower states of the perfect supercell, in the DFT code (256 atoms): 55 s on one H200.", "HSE06 relaxation and search for lower states, in the DFT code (257 atoms): 52 s on one H200.", "HSE06 saddle search and search for lower states, in the DFT code (257 atoms): 60 s on one H200.", "PBEsol relaxation and search for lower states of the perfect supercell, in the DFT code (256 atoms): 169 s on 16 vCPUs (AMD EPYC).", "PBEsol relaxation and search for lower states, in the DFT code (257 atoms): 233 s on 16 vCPUs (AMD EPYC).", "PBEsol saddle search and search for lower states, in the DFT code (257 atoms): 160 s on 16 vCPUs (AMD EPYC)."]}